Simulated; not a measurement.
{"formula": "HfCuZn", "space_group": "Immm", "property": "plasma frequency and Fermi velocity", "method": {"name": "r²SCAN", "program": "The DFT code and BoltzTraP2 26.3.1", "known_error": "In our tests on 28 metals, its plasma frequencies missed the measured ones by 13% in the median and were mostly too high, most of all in the magnets Fe and FeSn, at 1.7 and 2.6 times the measured."}, "notes": ["BoltzTraP2 interpolated the bands from 911 irreducible k-points. The sums over the Fermi surface are at 300 K, without spin–orbit coupling. The plasma frequency is Drude's, unscreened. All electrons are taken to have one mean free path λ, which isn't calculated. Correlations that make electrons heavier are left out."], "values": {"plasma_frequency_eV": 5.25, "rms_fermi_velocity_1e5_m_per_s": 4.84, "resistivity_times_mean_free_path_1e-16_ohm_m2": 9.12, "lowest_plasma_frequency_eV": 4.11, "highest_plasma_frequency_eV": 6.87, "resistivity_times_mean_free_path_along_best_axis_1e-16_ohm_m2": 5.59, "resistivity_times_mean_free_path_along_worst_axis_1e-16_ohm_m2": 14.6}, "structure": {"cell": {"a": 4.275, "b": 5.901, "c": 7.439}, "sites": [["Hf", "4g", 0, 0.2533, 0], ["Cu", "4i", 0, 0, 0.3339], ["Zn", "4j", 0.5, 0, 0.168]], "relaxed_in": "r²SCAN", "starting_structure": "a calculated one from the Alexandria database"}, "ground_state": {"method": "r²SCAN", "program": "dft", "energy_above_hull_meV_per_atom": 68, "magnetic_order": "none"}, "notes_on_the_results": {"notes": ["The plasma frequency is 6.87 eV along b, 4.30 along c and 4.11 along a, with a root mean square of 5.25. On their own k-mesh, these sums have 0.70 states per eV and atom at the Fermi level.", "The resistivity times λ is 5.59 × 10⁻¹⁶ Ω m² along b, 12.2 along c and 14.6 along a, with a harmonic mean of 9.12.", "The remaining notes are on the crystal's structure and ground state.", "The crystal lies 68 meV per atom above another structure of this formula, one from Alexandria in space group P-62m."]}, "run_times": {"this_property": ["r²SCAN single point with band energies (6 atoms, 576 k-points, bands at 136 k-points): 27 s on 4 vCPUs (Intel Xeon).", "r²SCAN single point with band energies, 4 runs (6 atoms, 576 k-points): from 11 s (bands at 320 k-points) to 26 s (bands at 911 k-points) on 16 vCPUs (Intel Xeon), summing to 72 s.", "BoltzTraP2, band interpolation and Boltzmann transport, 3 runs (6 atoms, 5 bands): from 5 s (136 irreducible k-points) to 8 s (911 irreducible k-points) on 4 vCPUs (AMD EPYC), summing to 18 s.", "Together these used 22 vCPU-minutes."]}}